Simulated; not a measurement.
{"formula": "HfIrGe", "space_group": "P-62m", "property": "Bader charges", "method": {"name": "r²SCAN, with Bader's analysis of the density", "program": "our DFT code", "known_error": "In our tests on over 100 crystals, our DFT code's and VASP's mean charges of an element differed by 0.01 e in the median, and by about 0.3 e at most, in perchlorates, where our DFT code's match a calculation with all the electrons."}, "notes": ["Sites are numbered by element in the order of the structure's list, and are given only where an element's atoms differ by 0.05 e or more.", "A Bader charge is not an oxidation state: in a salt it's usually smaller, and in an alloy it also counts how the atoms share the space.", "Our own script averages the atoms' charges, and gives any maximum of the density on a bond between two like atoms of a non-metal or metalloid to those atoms.", "Electrons between the atoms, as in an electride, count as an atom's unless the density has a maximum there.", "The values leave out spin–orbit coupling."], "caution": "The crystal's structure or ground state is in some doubt; see the notes after the results.", "values": {"mean_charges_e": {"Hf": 1.7, "Ir": -1.24, "Ge": -0.45}, "charges_of_unlike_sites_e": {"Ge1": 0.03, "Ge2": -0.7}, "mean_basin_volumes_Å3": {"Hf": 13.3, "Ir": 20.4, "Ge": 15.4}}, "structure": {"cell": {"a": 6.522, "c": 3.998}, "sites": [["Hf", "3f", 0.4264, 0, 0], ["Ir", "3g", 0.7528, 0, 0.5], ["Ge", "1a", 0, 0, 0], ["Ge", "2d", "1/3", "2/3", 0.5]], "relaxed_in": "r²SCAN", "starting_structure": "a calculated one from the Alexandria database"}, "ground_state": {"method": "r²SCAN", "program": "our DFT code", "energy_above_hull_meV_per_atom": 9, "magnetic_order": "none"}, "notes_on_the_results": {"notes": ["The remaining notes are on the crystal's structure and ground state.", "The crystal lies 9 meV per atom above another structure of this formula, one from the Materials Project in space group Pnma."]}, "run_times": {"this_property": ["Our DFT code, r²SCAN single point with Bader charges (9 atoms, 832 k-points): 96 s on 4 vCPUs (Intel Xeon)."]}}